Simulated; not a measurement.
{"formula": "Na5CuO2Te", "space_group": "P4/mmm", "property": "relaxed structure and formation energy", "method": {"name": "r²SCAN", "program": "dft", "known_error": "On compounds other than oxides and halides in our tests, it missed measured formation enthalpies by 0.06 eV per atom and volumes by 1.6% on average. Its competing phases and elements may have used any of our builds. Put on one zero, their energies agreed within 0.13 meV per atom in nine of ten, but about one magnetic run in fifty ended in another state."}, "notes": ["A learned potential took the relaxation's first steps, and DFT finished it. No distortion of lower symmetry was looked for, except any that an order of spins or orbitals brings, so the crystal may be unstable against one.", "The values with spin–orbit coupling rest on a further run, with no atom moved. All the others leave it out.", "The hull is built from a list of measured and predicted phases of these elements, in the same method. Most of those were relaxed by a learned potential and then loosely by DFT, which in a few left the potential's cell as it was.", "In our tests the cohesive energies of 22 transition metals missed by 0.4 eV per atom on average, and a compound carries its elements' errors in proportion.", "A label such as Na1 counts that element's sites, in the structure's order.", "The formation energy is relative to bcc Na, fcc Cu, O₂ molecules and trigonal Te.", "Our list of phases has no other structure of this formula, so none was compared.", "r²SCAN binds monovalent Cu in oxides too weakly against divalent Cu and the metal, by about 0.1 eV for each Cu atom in our test against measurement. So it makes Cu₂O unstable against CuO and Cu, though the real one is stable.", "r²SCAN puts Cu's and Ag's filled d levels too high, so such a compound's gap is typically 0.6 to 1.1 eV too narrow, and can close."], "values": {"formation_energy_eV_per_atom": -1.225, "energy_above_hull_meV_per_atom": 0, "cohesive_energy_eV_per_atom": 3.14, "band_gap_eV": 1.89, "gap_is_direct": false, "least_direct_gap_eV": 2.01, "density_g_per_cm3": 3.06, "volume_Å3_per_atom": 20.41, "magnetic_order": "none", "formation_energy_with_spin_orbit_eV_per_atom": -1.223, "band_gap_with_spin_orbit_eV": 1.79, "least_direct_gap_with_spin_orbit_eV": 1.98, "dimensions_of_bonding": 3, "is_polar": false, "nearest_neighbours_Å": {"Cu–O": 1.78, "Na–O": 2.36, "Na–Te": 3.18}, "neighbours": {"Na1": "2 O at 2.38 Å (180° apart), 8 Na at 3.18 Å and 4 Te at 3.32 Å [NaO₂Te₄ octahedron]", "Na2": "2 O at 2.36 Å (169° apart), 2 Cu at 3.09 Å, 2 Na at 3.18 Å and 2 Te at 3.18 Å", "Cu": "2 O at 1.78 Å (180° apart)", "O": "1 Cu at 1.78 Å and 5 Na (4 at 2.36 and 1 at 2.38 Å) [OCuNa₅ octahedron, angles 84 to 96°]", "Te": "12 Na (8 at 3.18 and 4 at 3.32 Å) [TeNa₁₂ cuboctahedron]"}, "lowest_mixture_of_other_formulas": [{"formula": "Na3CuO2", "space_group": "P4_2/mnm", "share_of_atoms": 0.667, "formation_energy_eV_per_atom": -1.242, "structure_is_from": "the Materials Project"}, {"formula": "Na2Te", "space_group": "Fm-3m", "share_of_atoms": 0.333, "formation_energy_eV_per_atom": -1.128, "structure_is_from": "the Materials Project"}], "energy_above_that_mixture_meV_per_atom": -21}, "structure": {"cell": {"a": 4.699, "c": 8.32}, "sites": [["Na", "1a", 0, 0, 0], ["Na", "4i", 0, 0.5, 0.2581], ["Cu", "1b", 0, 0, 0.5], ["O", "2g", 0, 0, 0.2857], ["Te", "1c", 0.5, 0.5, 0]], "relaxed_in": "r²SCAN", "before_relaxation": {"source": "a calculated one, made by putting other elements into a structure from the Materials Project or the Crystallography Open Database and relaxing it with the learned potential PET-OMat", "space_group": "P4/mmm", "cell": {"a": 4.745, "c": 8.462}, "sites": [["Na", "1a", 0, 0, 0], ["Na", "4i", 0, 0.5, 0.2575], ["Cu", "1b", 0, 0, 0.5], ["O", "2g", 0, 0, 0.2863], ["Te", "1c", 0.5, 0.5, 0]]}}, "notes_on_the_results": {"notes": ["Through its 2 O and 4 Te, Na1 shares faces with 8 Na, edges with 4 Na, and corners with 20 Na (Na–Te–Na 121 to 180°). Through its 2 O and 2 Te, Na2 shares faces with 2 Na, edges with 5 Na, and corners with 14 Na (Na–Te/O–Na 95 to 180°). That count leaves out Cu.", "The relaxed crystal is itself among the listed phases, one from Alexandria.", "No moments survive from a start with parallel spins.", "The band gap is indirect, from Z to Γ. The least direct gap lies at X."]}, "run_times": {"relaxation_and_ground_state": ["The learned potential PET-MAD, first guess at the structure, which DFT may not use (9 atoms): 10 s on 4 vCPUs (AMD EPYC).", "r²SCAN single point, 3 runs (9 atoms): from 8 s (36 k-points) to 13 s (192 k-points) on 4 vCPUs (Intel Xeon), summing to 31 s.", "r²SCAN relaxation (9 atoms, 75 k-points, 5 steps): 11 s on 4 vCPUs (Intel Xeon).", "r²SCAN single point with band energies, 3 runs (9 atoms, 75 k-points): from 8 s (bands at 7 k-points) to 15 s (bands at 59 k-points) on 4 vCPUs (Intel Xeon), summing to 32 s.", "r²SCAN+SOC single point with band energies (9 atoms, 36 k-points, bands at 10 k-points): 13 s on 4 vCPUs (Intel Xeon).", "Together these used 6.5 vCPU-minutes."]}}